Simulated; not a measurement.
{"formula": "TiAg3", "space_group": "P4/nmm", "property": "plasma frequency and Fermi velocity", "method": {"name": "r²SCAN", "program": "The DFT code and BoltzTraP2 26.3.1", "known_error": "In our tests on 28 metals, its plasma frequencies missed the measured ones by 13% in the median and were mostly too high, most of all in the magnets Fe and FeSn, at 1.7 and 2.6 times the measured."}, "notes": ["BoltzTraP2 interpolated the bands from 387 irreducible k-points. The sums over the Fermi surface are at 300 K, without spin–orbit coupling. The plasma frequency is Drude's, unscreened. All electrons are taken to have one mean free path λ, which isn't calculated. Correlations that make electrons heavier are left out."], "values": {"plasma_frequency_eV": 5.25, "rms_fermi_velocity_1e5_m_per_s": 7.59, "resistivity_times_mean_free_path_1e-16_ohm_m2": 14.7, "lowest_plasma_frequency_eV": 4.59, "highest_plasma_frequency_eV": 5.55, "resistivity_times_mean_free_path_along_best_axis_1e-16_ohm_m2": 13.8, "resistivity_times_mean_free_path_along_worst_axis_1e-16_ohm_m2": 16.8}, "structure": {"origin_choice": 2, "cell": {"a": 2.887, "c": 16.514}, "sites": [["Ti", "2c", 0.25, 0.25, 0.0575], ["Ag", "2c", 0.25, 0.25, 0.3121], ["Ag", "2c", 0.25, 0.25, 0.5626], ["Ag", "2c", 0.25, 0.25, 0.8142]], "relaxed_in": "r²SCAN", "starting_structure": "a calculated one from the Alexandria database"}, "ground_state": {"method": "r²SCAN", "program": "dft", "energy_above_hull_meV_per_atom": 2, "magnetic_order": "none"}, "notes_on_the_results": {"notes": ["The plasma frequency is 5.55 eV in the ab plane and 4.59 along c, with a root mean square of 5.25. On their own k-mesh, these sums have 0.32 states per eV and atom at the Fermi level.", "The resistivity times λ is 13.8 × 10⁻¹⁶ Ω m² in the ab plane and 16.8 along c, with a harmonic mean of 14.7."]}, "run_times": {"this_property": ["r²SCAN single point with band energies, 2 runs (8 atoms, 392 k-points): 18 s (bands at 70 k-points) and 23 s (bands at 162 k-points) on 4 vCPUs (AMD EPYC).", "r²SCAN single point with band energies, 3 runs (8 atoms, 392 k-points): from 10 s (bands at 387 k-points) to 14 s (bands at 320 k-points) on 16 vCPUs (AMD EPYC), summing to 36 s.", "BoltzTraP2, band interpolation and Boltzmann transport, 3 runs (8 atoms, 8 bands): from 9 s (162 irreducible k-points) to 13 s (387 irreducible k-points) on 4 vCPUs (AMD EPYC), summing to 33 s.", "Together these used 15 vCPU-minutes."]}}